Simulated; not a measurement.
{"stack_from_the_bottom_up": "Rh(111) | Rh2Si-terminated RhSi(101)", "subject": "The electrical resistance and the adhesion of a clean, sharp join of two conductors, as at the floor of a via in a chip's wiring.", "series": ["Sharp joins with Rh(111) (what changes is the other conductor, and with it the match of the lattices)", "Sharp joins with Rh2Si-terminated RhSi(101) (what changes is the other conductor, and with it the match of the lattices)"], "method": {"structure": "Plane-wave PAW r²SCAN in our DFT code, at 0 K, with a smooth cutoff centred on 450 eV and no spin–orbit coupling. The slab has 132 atoms and 77 Å², with vacuum beyond it and a dipole correction. Its crystals share one plane lattice, at which each bulk was relaxed along the normal. Each lead's outer planes keep that bulk's spacing, and the upper ones move as one block. The rest was relaxed with 12 k-points in the plane and 0.2 eV of Gaussian smearing, without spin.", "search": "The learned potentials PET-MAD-XS and PET-MAD proposed forms, in 630 relaxations and short anneals. Those varied each crystal's translation and twin, and the number of each lead's atoms at its face (by whole formula units), which come from or go to its bulk. 2 of 2 independent searches ended within 0.01 J/m² of PET-MAD's lowest. r²SCAN relaxed 6 forms, and the lowest that kept both leads' crystals whole is given, whose start PET-MAD had put 0.02 J/m² over its own. The faces, their terminations and orientation, and the repeat were chosen, and not searched. The interfaces were kept sharp, so mixing and reaction weren't tried.", "resistance": "Landauer transmission at zero bias between two semi-infinite perfect crystals, from plane-wave PAW DFT in our DFT code, in r²SCAN, PBEsol and LAK (the meta-GGA of Lebeda, Aschebrock and Kümmel), all on one structure. The junction's potential comes from a slab of 252 atoms, with about 15 Å or more of each crystal, k-points that span 38 Å or more, a Gaussian smearing of 0.1 eV and no search for lower electronic states. Each crystal's potential comes from a bulk run of its own. The plane waves fade out smoothly around 450 eV in r²SCAN, 360 eV in PBEsol and 570 eV in LAK. The conductance per area, G, is averaged over the electrons' energies at 300 K, with the atoms at rest, and is summed over 62 inequivalent k-points in r²SCAN, on a fixed mesh of 12×10. With G₁ and G₂ the perfect crystals' ballistic conductances, the specific resistance is 1/G − (1/G₁ + 1/G₂)/2, a formula that takes the arriving electrons' directions to be randomised. 1 fΩ m² is 10⁻¹⁵ Ω m².", "adhesion": "The work of adhesion parts two materials. A bare lead is left with a perfect, pure face, for which any atoms come from or go to its bulk. Each half keeps the stack's plane lattice, and was shaken and relaxed by r²SCAN, with no search for reconstructions. The energies are single points with 24 k-points and 0.15 eV of smearing, extrapolated to none, each with a search for lower electronic states, which tries other magnetic orders in r²SCAN only. PBEsol and RPBE use r²SCAN's structures, scaled evenly to their own mean volume of the two leads."}, "checks_and_errors": {"resistance": "This method missed its lab check. On sharp joins of 27 pairs of elemental metals, the main method differed from the resistances measured in cold, mostly sputtered multilayers by a factor of 1.8 on average, with 16 too high, and several off by over threefold. A magnet counted by a quarter of the sum of its two spins' resistances. Without the 4 pairs that mix most in those samples the mean factor was 1.6. Where two pairs' measurements differ by over 75%, it ordered them rightly 83% of the time. Through a layer of h-BN it was many orders of magnitude under the one measurement, whose transferred sheet may not have been in clean contact. We found no usable measurement for a conducting liner, a residue or a compound's join. As a second code, SIESTA with TBtrans repeated 88 of our smaller junctions in PBEsol, on the same structures and by the same formula. Of those, 53 had a liner or residue, and 81 were drawn at random. It gave no result on 2 more. It hadn't finished 2 more. Our DFT code's whole resistance differed from SIESTA's by a median 1.9%, and by at most 17%.", "adhesion": "Works of adhesion missed our lab check, on 12 similar pairs, nearly all with Cu. Clean cells at 0 K differed from the measurements, most of which were made hot, by 99% of their size on average (10 too high).", "our_tests_of_these_stacks": "In 12 stacks, longer leads with refined k-points moved the resistance by under 4%, but by 9% through graphene. In eight, denser k-points moved the work by under 1%. Relaxing 4 Å more of each lead moved the work by up to 3%, and the resistance by up to 4% in six joins and by 5, 9 and 21% through three crystalline films. In 12 joins drawn at random, a search of twice the effort from another seed found a form over 0.01 J/m² lower once, by 0.02 J/m². Another orientation can change both values far more. ", "limits": "A real join is often rough, mixed or contaminated. A small repeat has no widely spaced misfit dislocations, and fixes the crystals' orientation and strain."}, "layers_in_r²SCAN": {"lower Rh": {"crystal": "fcc", "surface_cells": 12, "principal_strains_in_the_plane_percent": [2.4, -0.2], "strain_along_the_normal_percent": -0.6}, "upper RhSi": {"crystal": "MnP type", "axes_of_its_indices_A": [5.5, 3.1, 6.4], "surface_cells": 3, "principal_strains_in_the_plane_percent": [0.2, -2.3], "strain_along_the_normal_percent": 0.8, "least_angle_between_its_closest_rows_and_those_of_the_crystal_below_deg": 0}, "atoms_added_to_the_lower_and_the_upper_lead's_perfect_face": [0, 0]}, "resistance": {"by_method": {"r²SCAN": {"specific_resistance_fOhm_m2": 5.54, "conductance_per_fOhm_m2": 0.1192, "perfect_crystal's_ballistic_conductance_per_fOhm_m2": {"lower Rh": 2.17, "upper RhSi": 0.191}, "percent_of_channels_reflected": {"lower Rh": 94.5, "upper RhSi": 37.6}, "percent_that_must_reflect_for_want_of_a_channel_at_the_same_wavevector_of_this_cell": {"lower Rh": 91.0, "upper RhSi": 0.0}, "change_in_the_resistance_on_every_other_k_point_percent": 2.0}, "PBEsol": {"specific_resistance_fOhm_m2": 5.53, "conductance_per_fOhm_m2": 0.1195, "perfect_crystal's_ballistic_conductance_per_fOhm_m2": {"lower Rh": 2.16, "upper RhSi": 0.192}, "percent_of_channels_reflected": {"lower Rh": 94.5, "upper RhSi": 37.6}, "percent_that_must_reflect_for_want_of_a_channel_at_the_same_wavevector_of_this_cell": {"lower Rh": 91.0, "upper RhSi": 0.0}, "change_in_the_resistance_on_every_other_k_point_percent": 3.7}, "LAK": {"specific_resistance_fOhm_m2": 5.72, "conductance_per_fOhm_m2": 0.1164, "perfect_crystal's_ballistic_conductance_per_fOhm_m2": {"lower Rh": 2.2, "upper RhSi": 0.189}, "percent_of_channels_reflected": {"lower Rh": 94.7, "upper RhSi": 38.4}, "percent_that_must_reflect_for_want_of_a_channel_at_the_same_wavevector_of_this_cell": {"lower Rh": 91.0, "upper RhSi": 0.0}, "change_in_the_resistance_on_every_other_k_point_percent": 0.4}}, "range_across_methods_as_percent_of_their_mean": 3.4, "what_it_adds_to_a_via_of_10_by_10_nm_in_r²SCAN_ohm": 55.4, "specific_resistance_if_the_join_scattered_every_electron_at_random_from_r²SCAN's_leads_fOhm_m2": 2.85}, "adhesion": {"lower Rh | upper RhSi": {"work_of_adhesion_J_m2": {"r²SCAN": 3.69, "PBEsol": 4.01, "RPBE": 2.98}, "work_functions_of_the_parted_faces_in_r²SCAN_eV": {"lower half": 5.1, "upper half": 4.44}}}, "with_copper_for_comparison": {"Cu(111) | Rh(111)": {"specific_resistance_fOhm_m2": {"r²SCAN": 0.422, "PBEsol": 0.427, "LAK": 0.418}, "work_of_adhesion_J_m2": {"r²SCAN": 3.27, "PBEsol": 3.48, "RPBE": 2.46}}, "Cu(111) | Rh2Si-terminated RhSi(101)": {"specific_resistance_fOhm_m2": {"r²SCAN": 5.34, "PBEsol": 5.37, "LAK": 5.42}, "work_of_adhesion_J_m2": {"r²SCAN": 2.67, "PBEsol": 2.89, "RPBE": 1.96}}}, "bonds_and_charges_in_r²SCAN": {"lower Rh | upper RhSi": {"about": "The upper RhSi's first layer here also takes in atoms from beneath its outermost ones, and the spacing counts from the mean height of them all.", "their_ranges_of_heights_A": [0.24, 1.14], "pairs_of_the_two_materials": {"Rh-Si": {"shortest_A": 2.27, "within_3.04_A": {"per_nm2": 24.8, "mean_A": 2.51}}, "Rh-Rh": {"shortest_A": 2.64, "within_3.41_A": {"per_nm2": 23.5, "mean_A": 2.92}}}, "atoms_at_the_interface": {"lower Rh": {"Rh": {"atoms": 12, "mean_bader_charge_e": -0.26, "mean_hirshfeld_moment_muB": -0.01}}, "upper RhSi": {"Rh": {"atoms": 6, "mean_bader_charge_e": -0.87, "mean_hirshfeld_moment_muB": 0.0}, "Si": {"atoms": 6, "mean_bader_charge_e": 1.02, "mean_hirshfeld_moment_muB": 0.0}}}}, "the leads' deeper relaxed planes": {"lower Rh": {"Rh": {"atoms": 24, "mean_bader_charge_e": 0.0, "mean_hirshfeld_moment_muB": -0.08}}, "upper RhSi": {"Si": {"atoms": 12, "mean_bader_charge_e": 0.97, "mean_hirshfeld_moment_muB": 0.0}, "Rh": {"atoms": 12, "mean_bader_charge_e": -0.8, "mean_hirshfeld_moment_muB": 0.0}}}, "net_bader_charge_e_per_nm2": {"lower Rh": -4.1, "upper RhSi": 4.1}}, "notes": ["In r²SCAN, PBEsol and LAK: a crystal's potential in the slab strays from its bulk's by over 0.15 eV somewhere, so the slab may be too short.", "In r²SCAN, PBEsol and LAK: a crystal has few channels. ", "r²SCAN found moments of up to 0.5 μB in the stack and 0.5 μB in the lower half, counting the slab's far faces. The other methods' single points lost them, so those moments may be an artefact of r²SCAN."], "structure": {"about": "The relaxed slab. Its first 24 atoms and its next 36 are perfect crystal, which the lower and the upper lead continue.", "cell_A": [[8.2569, 0.0, 0.0], [0.0, 9.2895, 0.0], [0.0, 0.0, 36.0]], "atoms_A": [["Rh", 2.752, 3.043, 8.681], ["Rh", 1.376, 5.365, 8.681], ["Rh", 0.0, 7.687, 8.681], ["Rh", 6.881, 0.72, 8.681], ["Rh", 5.505, 3.043, 8.681], ["Rh", 4.128, 5.365, 8.681], ["Rh", 2.752, 7.687, 8.681], ["Rh", 1.376, 0.72, 8.681], ["Rh", 0.0, 3.043, 8.681], ["Rh", 6.881, 5.365, 8.681], ["Rh", 5.505, 7.687, 8.681], ["Rh", 4.128, 0.72, 8.681], ["Rh", 1.376, 3.803, 6.5], ["Rh", 0.0, 6.126, 6.5], ["Rh", 6.881, 8.448, 6.5], ["Rh", 5.505, 1.481, 6.5], ["Rh", 4.128, 3.803, 6.5], ["Rh", 2.752, 6.126, 6.5], ["Rh", 1.376, 8.448, 6.5], ["Rh", 0.0, 1.481, 6.5], ["Rh", 6.881, 3.803, 6.5], ["Rh", 5.505, 6.126, 6.5], ["Rh", 4.128, 8.448, 6.5], ["Rh", 2.752, 1.481, 6.5], ["Si", 4.464, 8.668, 23.226], ["Si", 4.464, 2.475, 23.226], ["Si", 4.464, 5.572, 23.226], ["Si", 0.883, 8.668, 23.705], ["Si", 0.883, 2.475, 23.705], ["Si", 0.883, 5.572, 23.705], ["Rh", 2.681, 7.12, 23.946], ["Rh", 2.681, 0.927, 23.946], ["Rh", 2.681, 4.024, 23.946], ["Rh", 6.779, 8.668, 23.966], ["Rh", 6.779, 2.475, 23.966], ["Rh", 6.779, 5.572, 23.966], ["Rh", 0.448, 7.12, 25.651], ["Rh", 0.448, 0.927, 25.651], ["Rh", 0.448, 4.024, 25.651], ["Rh", 4.545, 8.668, 25.671], ["Rh", 4.545, 2.475, 25.671], ["Rh", 4.545, 5.572, 25.671], ["Si", 6.343, 7.12, 25.912], ["Si", 6.343, 0.927, 25.912], ["Si", 6.343, 4.024, 25.912], ["Si", 2.763, 7.12, 26.392], ["Si", 2.763, 0.927, 26.392], ["Si", 2.763, 4.024, 26.392], ["Si", 0.903, 8.668, 27.446], ["Si", 0.903, 2.475, 27.446], ["Si", 0.903, 5.572, 27.446], ["Si", 5.58, 8.668, 27.925], ["Si", 5.58, 2.475, 27.925], ["Si", 5.58, 5.572, 27.925], ["Rh", 7.378, 7.12, 28.166], ["Rh", 7.378, 0.927, 28.166], ["Rh", 7.378, 4.024, 28.166], ["Rh", 3.218, 8.668, 28.186], ["Rh", 3.218, 2.475, 28.186], ["Rh", 3.218, 5.572, 28.186], ["Rh", 6.925, 0.719, 15.064], ["Rh", 5.52, 3.031, 15.286], ["Rh", 4.167, 5.384, 15.296], ["Rh", 2.769, 7.676, 15.221], ["Rh", 1.382, 0.791, 15.219], ["Rh", 0.006, 3.064, 15.253], ["Rh", 6.883, 5.454, 15.291], ["Rh", 5.508, 7.755, 15.2], ["Rh", 4.108, 0.722, 15.295], ["Rh", 2.755, 3.117, 15.302], ["Rh", 1.346, 5.389, 15.211], ["Rh", 8.221, 7.748, 15.175], ["Rh", 5.491, 1.52, 12.998], ["Rh", 4.158, 3.852, 13.037], ["Rh", 2.762, 6.137, 13.03], ["Rh", 1.384, 8.485, 13.012], ["Rh", 0.008, 1.551, 12.972], ["Rh", 6.89, 3.829, 13.032], ["Rh", 5.507, 6.161, 13.021], ["Rh", 4.098, 8.508, 13.017], ["Rh", 2.761, 1.544, 13.041], ["Rh", 1.378, 3.84, 13.048], ["Rh", 0.004, 6.18, 13.008], ["Rh", 6.857, 8.468, 12.981], ["Rh", 4.125, 2.292, 10.832], ["Rh", 2.744, 4.601, 10.842], ["Rh", 1.393, 6.93, 10.835], ["Rh", -0.003, 9.248, 10.82], ["Rh", 6.869, 2.285, 10.822], ["Rh", 5.507, 4.611, 10.848], ["Rh", 4.127, 6.925, 10.839], ["Rh", 2.749, 9.262, 10.84], ["Rh", 1.374, 2.286, 10.829], ["Rh", 0.001, 4.611, 10.846], ["Rh", 6.884, 6.929, 10.826], ["Rh", 5.49, 9.25, 10.824], ["Rh", 0.972, 7.028, 17.508], ["Rh", 8.136, 0.68, 17.471], ["Rh", 0.613, 4.153, 17.684], ["Rh", 3.877, 0.92, 18.099], ["Rh", 4.199, 3.638, 17.643], ["Rh", 4.187, 7.332, 17.587], ["Si", 6.688, 7.027, 17.075], ["Si", 5.811, 1.274, 16.964], ["Si", 6.544, 4.092, 17.082], ["Si", 2.244, 8.939, 17.087], ["Si", 1.936, 2.155, 17.253], ["Si", 2.723, 5.426, 17.175], ["Si", 8.058, 8.434, 19.126], ["Si", 8.13, 2.377, 19.057], ["Si", 8.136, 5.754, 19.18], ["Si", 4.465, 8.564, 19.636], ["Si", 4.582, 2.532, 19.73], ["Si", 4.409, 5.505, 19.245], ["Rh", 6.218, 7.021, 19.657], ["Rh", 6.276, 0.873, 19.679], ["Rh", 6.365, 4.084, 19.574], ["Rh", 2.066, 8.715, 19.781], ["Rh", 2.143, 2.514, 19.798], ["Rh", 2.144, 5.564, 19.796], ["Rh", 4.02, 7.06, 21.445], ["Rh", 4.029, 0.895, 21.435], ["Rh", 4.067, 4.14, 21.404], ["Rh", 8.078, 8.632, 21.477], ["Rh", 8.101, 2.494, 21.445], ["Rh", 8.076, 5.581, 21.499], ["Si", 1.665, 7.114, 21.645], ["Si", 1.648, 0.928, 21.625], ["Si", 1.672, 4.057, 21.646], ["Si", 6.303, 7.116, 22.182], ["Si", 6.339, 0.928, 22.158], ["Si", 6.339, 4.021, 22.167]]}, "run_times": ["r²SCAN relaxation of a bulk crystal, in our DFT code (1 atoms): 4 s on 8 vCPUs (AMD EPYC).", "r²SCAN relaxation of a bulk crystal, in our DFT code (8 atoms): 17 s on 16 vCPUs (AMD EPYC).", "r²SCAN relaxation of the bulk crystals on their common plane lattice, in our DFT code (8 atoms): 69 s on 16 vCPUs (Intel Xeon).", "search for the stack's forms with the learned potentials PET-MAD-XS and PET-MAD, 2 runs (134 to 136 atoms): 1,570 to 2,056 s each on 16 vCPUs (Intel Xeon).", "r²SCAN relaxation of the stack, in our DFT code, 6 runs (130 to 136 atoms): 375 to 1,435 s each on 16 vCPUs (AMD EPYC, Intel Xeon).", "r²SCAN single point of a strained bulk crystal, in our DFT code, 2 runs (1 to 8 atoms): 37 to 170 s each on 16 vCPUs (AMD EPYC, Intel Xeon).", "r²SCAN single point, in our DFT code (132 atoms): 7,116 s on 32 vCPUs (AMD EPYC 9755).", "r²SCAN relaxation of one of the parted halves, in our DFT code, 3 runs (60 to 72 atoms): 99 to 360 s each on 16 vCPUs (Intel Xeon, Intel Xeon 6975P-C).", "r²SCAN single point, in our DFT code, 2 runs (60 to 72 atoms): 1,845 to 2,114 s each on 16 vCPUs (AMD EPYC, Intel Xeon).", "r²SCAN single point, in our DFT code, in which at least one calculation stopped for want of memory (60 atoms): 570 s on 16 vCPUs (Intel Xeon 6975P-C).", "r²SCAN single point, in our DFT code (60 atoms): 51 s on one H100.", "PBEsol relaxation of a bulk crystal, in our DFT code (1 atoms): 9 s on 8 vCPUs (AMD EPYC).", "PBEsol relaxation of a bulk crystal, in our DFT code (8 atoms): 24 s on 16 vCPUs (AMD EPYC).", "PBEsol single point, in our DFT code, 2 runs (60 to 72 atoms): 282 to 838 s each on 16 vCPUs (AMD EPYC, Intel Xeon).", "RPBE relaxation of a bulk crystal, in our DFT code (1 atoms): 6 s on 8 vCPUs (AMD EPYC).", "RPBE relaxation of a bulk crystal, in our DFT code (8 atoms): 48 s on 16 vCPUs (Intel Xeon).", "RPBE single point, in our DFT code, 2 runs (60 to 72 atoms): 815 to 1,212 s each on 16 vCPUs (Intel Xeon, Intel Xeon Platinum 8259CL).", "PBEsol single point, in our DFT code (132 atoms): 23 s on one H100.", "RPBE single point, in our DFT code (132 atoms): 26 s on one H100.", "r²SCAN transmission in our DFT code (252 atoms): 134 s on one H100.", "PBEsol transmission in our DFT code (252 atoms): 108 s on one H100.", "LAK transmission in our DFT code (252 atoms): 159 s on one H100."]}